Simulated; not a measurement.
{"formula": "Nb3Mo13", "space_group": "Pm-3m", "property": "relaxed structure and formation energy", "method": {"name": "r²SCAN", "program": "dft", "known_error": "On alloys and other crystals with few anions or none in our tests, it missed measured formation enthalpies by 0.05 eV per atom and volumes by 1.5% on average. Its competing phases and elements may have used any of our builds. Put on one zero, their energies agreed within 0.13 meV per atom in nine of ten, but about one magnetic run in fifty ended in another state."}, "notes": ["A learned potential took the relaxation's first steps, and DFT finished it. No distortion of lower symmetry was looked for, except any that an order of spins or orbitals brings, so the crystal may be unstable against one.", "The hull is built from a list of measured and predicted phases of these elements, in the same method. Most of those were relaxed by a learned potential and then loosely by DFT, which in a few left the potential's cell as it was.", "In our tests the cohesive energies of 22 transition metals missed by 0.4 eV per atom on average, and a compound carries its elements' errors in proportion.", "The states at the Fermi level are averaged over about 0.1 eV.", "A label such as Mo1 counts that element's sites, in the structure's order.", "The formation energy is relative to bcc Nb and bcc Mo.", "Our list of phases has no other structure of this formula, so none was compared."], "structure": {"cell": {"a": 6.349}, "sites": [["Nb", "3c", 0, 0.5, 0.5], ["Mo", "1a", 0, 0, 0], ["Mo", "1b", 0.5, 0.5, 0.5], ["Mo", "3d", 0.5, 0, 0], ["Mo", "8g", 0.2487, 0.2487, 0.2487]], "relaxed_in": "r²SCAN", "before_relaxation": {"source": "a calculated one from the Open Quantum Materials Database", "space_group": "Pm-3m", "cell": {"a": 6.368}, "sites": [["Nb", "3c", 0, 0.5, 0.5], ["Mo", "1a", 0, 0, 0], ["Mo", "1b", 0.5, 0.5, 0.5], ["Mo", "3d", 0.5, 0, 0], ["Mo", "8g", 0.2488, 0.2488, 0.2488]]}}, "values": {"formation_energy_eV_per_atom": -0.069, "energy_above_hull_meV_per_atom": 0, "cohesive_energy_eV_per_atom": 5.85, "band_gap_eV": 0.0, "states_at_fermi_level_per_eV_per_atom": 0.52, "unenhanced_sommerfeld_coefficient_mJ_per_K2_per_mol_of_atoms": 1.22, "density_g_per_cm3": 9.9, "volume_Å3_per_atom": 15.99, "magnetic_order": "none", "dimensions_of_bonding": 3, "is_polar": false, "nearest_neighbours_Å": {"Mo–Mo": 2.73, "Nb–Mo": 2.75}, "neighbours": {"Nb": "14 Mo (8 at 2.75 and 6 at 3.17 Å)", "Mo1": "14 Mo (8 at 2.73 and 6 at 3.17 Å)", "Mo2": "8 Mo at 2.76 Å and 6 Nb at 3.17 Å", "Mo3": "10 Mo (8 at 2.74 and 2 at 3.17 Å) and 4 Nb at 3.17 Å", "Mo4": "11 Mo (5 at 2.73 to 2.76 and 6 at 3.16 to 3.19 Å) and 3 Nb at 2.75 Å"}, "lowest_mixture_of_other_formulas": [{"formula": "NbMo3", "space_group": "Fm-3m", "share_of_atoms": 0.5, "formation_energy_eV_per_atom": -0.089, "structure_is_from": "OQMD"}, {"formula": "NbMo7", "space_group": "P4/mmm", "share_of_atoms": 0.5, "formation_energy_eV_per_atom": -0.048, "structure_is_from": "OQMD"}], "energy_above_that_mixture_meV_per_atom": -1}, "notes_on_the_results": {"notes": ["The relaxed crystal is itself among the listed phases, one from OQMD.", "No lower state came from starting with parallel spins."]}, "run_times": {"relaxation_and_ground_state": ["The learned potential PET-MAD, first guess at the structure, which DFT may not use (16 atoms): 12 s on 4 vCPUs (AMD EPYC).", "r²SCAN single point, 5 runs (16 atoms): from 10 s (128 k-points, light settings) to 39 s (128 k-points, spin-polarised, light settings) on 4 vCPUs, summing to 1.8 min.", "r²SCAN relaxation (16 atoms, 256 k-points, 5 steps): 21 s on 4 vCPUs (Intel Xeon Platinum 8488C).", "r²SCAN single point with band energies (16 atoms, 256 k-points, bands at 44 k-points): 27 s on 4 vCPUs (Intel Xeon 6975P-C).", "Together these used 11 vCPU-minutes."]}}